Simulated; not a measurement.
{"formula": "Pd8Bi2S", "space_group": "Immm", "property": "relaxed structure and formation energy", "method": {"name": "r²SCAN", "program": "dft", "known_error": "On compounds other than oxides and halides in our tests, it missed measured formation enthalpies by 0.06 eV per atom and volumes by 1.6% on average. Its competing phases and elements may have used any of our builds. Put on one zero, their energies agreed within 0.13 meV per atom in nine of ten, but about one magnetic run in fifty ended in another state."}, "notes": ["A learned potential took the relaxation's first steps, and DFT finished it. No distortion of lower symmetry was looked for, except any that an order of spins or orbitals brings, so the crystal may be unstable against one.", "The hull is built from a list of measured and predicted phases of these elements, in the same method. Most of those were relaxed by a learned potential and then loosely by DFT, which in a few left the potential's cell as it was.", "In our tests the cohesive energies of 22 transition metals missed by 0.4 eV per atom on average, and a compound carries its elements' errors in proportion.", "Without spin–orbit coupling, which lowers free atoms of Tl, Pb, Bi and Po, the cohesive energy is too high.", "The states at the Fermi level are averaged over about 0.1 eV.", "A label such as Pd1 counts that element's sites, in the structure's order.", "Our list of phases has no other structure of this formula, so none was compared."], "values": {"formation_energy_eV_per_atom": -0.203, "energy_above_hull_meV_per_atom": 65, "cohesive_energy_eV_per_atom": 3.87, "band_gap_eV": 0.0, "states_at_fermi_level_per_eV_per_atom": 0.48, "unenhanced_sommerfeld_coefficient_mJ_per_K2_per_mol_of_atoms": 1.13, "density_g_per_cm3": 11.49, "volume_Å3_per_atom": 17.09, "magnetic_order": "none", "formation_energy_with_spin_orbit_eV_per_atom": -0.161, "band_gap_with_spin_orbit_eV": 0.0, "states_at_fermi_level_with_spin_orbit_per_eV_per_atom": 0.48, "dimensions_of_bonding": 3, "is_polar": false, "nearest_neighbours_Å": {"Pd–S": 2.29, "Pd–Pd": 2.75, "Pd–Bi": 2.83}, "neighbours": {"Pd1": "2 S at 2.70 Å, 8 Pd at 2.75 to 3.11 Å and 2 Bi at 2.92 Å", "Pd2": "8 Pd (2 at 2.85, 4 at 2.93 and 2 at 3.02 Å) and 4 Bi (2 at 2.90 and 2 at 2.94 Å) [anticuboctahedron]", "Pd3": "1 S at 2.29 Å, 3 Bi (2 at 2.83 and 1 at 3.07 Å) and 7 Pd at 2.85 to 2.98 Å", "Bi": "12 Pd at 2.83 to 3.07 Å [anticuboctahedron]", "S": "8 Pd (4 at 2.29 and 4 at 2.70 Å) [distorted SPd₈ cube]"}, "lowest_mixture_of_other_formulas": [{"formula": "Pd3Bi", "space_group": "Pmma", "share_of_atoms": 0.545, "formation_energy_eV_per_atom": -0.239, "structure_is_from": "the Materials Project"}, {"formula": "Pd5Bi", "space_group": "C2/m", "share_of_atoms": 0.273, "formation_energy_eV_per_atom": -0.195, "structure_is_from": "Alexandria"}, {"formula": "PdS", "space_group": "P4_2/m", "share_of_atoms": 0.182, "formation_energy_eV_per_atom": -0.467, "structure_is_from": "the Materials Project"}], "energy_above_that_mixture_meV_per_atom": 65}, "structure": {"cell": {"a": 4.659, "b": 5.856, "c": 13.787}, "sites": [["Pd", "4g", 0, 0.2345, 0], ["Pd", "4i", 0, 0, 0.1954], ["Pd", "8l", 0, 0.2459, 0.374], ["Bi", "4j", 0.5, 0, 0.3209], ["S", "2b", 0, 0.5, 0.5]], "relaxed_in": "r²SCAN", "before_relaxation": {"source": "a calculated one from the Alexandria database", "space_group": "Immm", "cell": {"a": 4.682, "b": 5.923, "c": 13.902}, "sites": [["Pd", "4g", 0, 0.2349, 0], ["Pd", "4i", 0, 0, 0.1936], ["Pd", "8l", 0, 0.2458, 0.3738], ["Bi", "4j", 0.5, 0, 0.32], ["S", "2b", 0, 0.5, 0.5]]}}, "notes_on_the_results": {"notes": ["The values with spin–orbit coupling rest on a further run, with no atom moved. All the others leave it out. In our tests on four compounds of Pb, formation energies lay 0.12 eV per atom below measured enthalpies on average without the coupling, and 0.03 below with it. The coupling's change in the states at the Fermi level is only rough, above all near a band's edge, since its tetrahedra aren't corrected for the bands' curvature.", "The formation energy is relative to fcc Pd (ferromagnetic in r²SCAN, unlike the real metal; the moments lower that metal by about 10 meV per Pd atom), rhombohedral Bi and orthorhombic S₈.", "No lower state came from starting with parallel spins."]}, "run_times": {"relaxation_and_ground_state": ["The learned potential PET-MAD, first guess at the structure, which DFT may not use (11 atoms): 13 s on 4 vCPUs (AMD EPYC).", "r²SCAN single point, 5 runs (11 atoms): from 12 s (200 k-points, light settings) to 32 s (480 k-points) on 4 vCPUs (Intel Xeon), summing to 1.9 min.", "r²SCAN relaxation, 2 runs (11 atoms, 5 steps): 7 s (200 k-points) and 16 s (480 k-points) on 16 vCPUs (AMD EPYC).", "r²SCAN single point with band energies (11 atoms, 240 k-points, bands at 220 k-points): 10 s on 16 vCPUs (AMD EPYC).", "r²SCAN single point with density of states (11 atoms, 135 k-points, 1,080-point k-mesh for the density of states): 17 s on 16 vCPUs (AMD EPYC).", "r²SCAN+SOC single point with density of states (11 atoms, 135 k-points, 1,080-point k-mesh for the density of states): 31 s on 16 vCPUs (AMD EPYC).", "Together these used 30 vCPU-minutes."]}}